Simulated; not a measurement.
{"formula": "Ba3Y(BO3)3", "space_group": "R-3", "property": "electric field gradients and quadrupole couplings", "method": {"name": "r²SCAN", "program": "dft", "known_error": "In our tests on 74 crystals, 83 quadrupole couplings of various elements lay typically 10% from the measured ones, and within 25% four times in five, though small ones can be far off."}, "notes": ["The gradients are for atoms at rest. Vzz is the tensor's principal value of largest size. A coupling is the size of eQVzz/h, for the isotope's tabulated quadrupole moment Q (Stone, IAEA, INDC(NDS)-0833, 2021). A site's number counts its element's sites in the structure's order.", "The remaining notes are on the crystal's structure and ground state.", "The gap in r²SCAN is typically 20 to 30% too narrow, by our tests."], "caution": "The crystal's structure or ground state is in some doubt; see the notes after the results.", "structure": {"cell": {"a": 12.907, "c": 9.579}, "sites": [["Ba", "18f", 0.04, 0.4687, 0.3088], ["Y", "3a", 0, 0, 0], ["Y", "3b", 0, 0, 0.5], ["B", "18f", 0.0573, 0.1936, 0.2357], ["O", "18f", 0.0082, 0.2595, 0.1882], ["O", "18f", 0.0396, 0.8825, 0.1455], ["O", "18f", 0.0524, 0.1662, 0.3766]], "relaxed_in": "r²SCAN", "starting_structure": "a calculated one from the Materials Cloud three-dimensional crystals database, as copied in the data set Massive Atomic Diversity"}, "values": {"sites": {"Ba": {"Vzz_1e21_V_per_m2": -7.6, "asymmetry": 0.58, "isotope": "137Ba", "quadrupole_coupling_size_MHz": 43.4, "highest_NQR_line_MHz": 22.9}, "Y1": {"Vzz_1e21_V_per_m2": -3.83, "asymmetry": 0.0}, "Y2": {"Vzz_1e21_V_per_m2": 3.18, "asymmetry": 0.0}, "B": {"Vzz_1e21_V_per_m2": 2.65, "asymmetry": 0.15, "Vzz_axis": "at 90° to its shortest bond (to O)", "isotope": "11B", "quadrupole_coupling_size_MHz": 2.6, "highest_NQR_line_MHz": 1.31}, "O1": {"Vzz_1e21_V_per_m2": -6.34, "asymmetry": 0.4, "isotope": "17O", "quadrupole_coupling_size_MHz": 3.93, "highest_NQR_line_MHz": 1.14}, "O2": {"Vzz_1e21_V_per_m2": -6.08, "asymmetry": 0.74, "isotope": "17O", "quadrupole_coupling_size_MHz": 3.77, "highest_NQR_line_MHz": 1.04}, "O3": {"Vzz_1e21_V_per_m2": -5.72, "asymmetry": 0.72, "isotope": "17O", "quadrupole_coupling_size_MHz": 3.54, "highest_NQR_line_MHz": 0.98}}}, "ground_state": {"method": "r²SCAN", "program": "dft", "energy_above_hull_meV_per_atom": 6, "magnetic_order": "none"}, "notes_on_the_results": {"notes": ["By Löwdin's projections, B's p orbital along the axis of Vzz holds 0.56 electrons, and the two across it 0.65 each on average. These counts move charge from anions to cations, so they compare only between sites with like neighbours, and to about 0.03 electron. So small an imbalance says little about the gradient.", "The remaining notes are on the crystal's structure and ground state.", "The crystal lies 6 meV per atom above another structure of this formula, one from the Materials Project in space group P6_3cm."]}, "run_times": {"this_property": ["r²SCAN single point with electric field gradients (32 atoms, 100 k-points): 6 s on 16 vCPUs (AMD EPYC).", "r²SCAN single point (32 atoms, 100 k-points): 7 s on 16 vCPUs (AMD EPYC).", "Together these used 3.5 vCPU-minutes."]}}